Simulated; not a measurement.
{"formula": "Tl2CeP2S7", "space_group": "P2_1/c", "property": "band gap", "method": {"name": "HSE06, without phonons or spin–orbit coupling", "program": "dft", "known_error": "We have no test on such magnets, and in our tests on 44 magnetic insulators of 3d metals HSE06 missed the measured gap by 0.7 eV on average."}, "notes": ["Spin–orbit coupling, which is left out, splits a partly filled f shell, and may change this gap markedly.", "Coordinates of k are in the reciprocal axes of the conventional cell.", "The remaining notes are on the crystal's structure and ground state.", "r²SCAN leaves the 4f electron of trivalent Ce at the Fermi level, which can make an insulator a metal. A partly filled 4f shell has several states in r²SCAN, and a calculation can end in one that is up to 0.1 eV per atom above the lowest.", "r²SCAN+rVV10 can choose the wrong magnetic order, or give one to a crystal that really has none."], "caution": "The crystal's structure or ground state is in some doubt; see the notes after the results.", "values": {"band_gap_eV": 3.13, "gap_type": "direct", "valence_top_at": "Γ", "conduction_bottom_at": "Γ", "least_direct_gap_eV": 3.13, "band_gap_with_spin_orbit_eV": null}, "structure": {"cell": {"a": 9.219, "b": 6.714, "c": 20.46, "beta": 107.95}, "sites": [["Tl", "4e", 0.1782, 0.0152, 0.3145], ["Tl", "4e", 0.2465, 0.5153, 0.4907], ["Ce", "4e", 0.3373, 0.0277, 0.6514], ["P", "4e", 0.034, 0.0074, 0.453], ["P", "4e", 0.4312, 0.5121, 0.334], ["S", "4e", 0.0494, 0.2445, 0.6005], ["S", "4e", 0.0734, 0.7484, 0.0997], ["S", "4e", 0.2178, 0.0003, 0.7661], ["S", "4e", 0.2622, 0.0229, 0.4885], ["S", "4e", 0.4111, 0.0577, 0.2175], ["S", "4e", 0.4486, 0.7458, 0.3994], ["S", "4e", 0.4758, 0.2376, 0.8935]], "relaxed_in": "r²SCAN+rVV10", "starting_structure": "a measured one from the Crystallography Open Database"}, "ground_state": {"method": "r²SCAN+rVV10", "program": "dft", "energy_above_hull_meV_per_atom": 0, "band_gap_eV": 0.93, "band_gap_with_spin_orbit_eV": 0.88, "magnetic_order": "ferromagnetic", "kind_of_order_is_decided_in_this_method": false}, "notes_on_the_results": {"notes": ["Both edges belong to the majority spin.", "The valence bands are as high at the zone-boundary point k = (0.5, 0, −0.5), to within 0.01 eV.", "HSE06 with spin–orbit coupling isn't set up here for magnets. The change that the coupling makes in r²SCAN+rVV10 would leave a gap of 3.08 eV, but what it does to this partly filled shell there needn't hold in HSE06.", "The remaining notes are on the crystal's structure and ground state.", "Learned potentials relaxed some other structures of this formula and put them higher, and DFT didn't calculate them, so one may still be lower.", "The magnetic order is undecided, since the runs disagree on how the lowest states rank."]}, "run_times": {"this_property": ["HSE06 single point with band energies (48 atoms, 4 k-points, bands at 6 k-points, spin-polarised): 91 min on 32 vCPUs (AMD EPYC)."]}}